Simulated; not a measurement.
{"formula": "TiPt5Be4", "space_group": "P4/mmm", "property": "relaxed structure and formation energy", "method": {"name": "r²SCAN", "program": "our DFT code", "known_error": "On alloys and other crystals with few anions or none in our tests, it missed measured formation enthalpies by 0.05 eV per atom and volumes by 1.5% on average. Its competing phases and elements may have used any of our builds. Put on one zero, their energies agreed within 0.13 meV per atom in nine of ten, but about one magnetic run in fifty ended in another state."}, "notes": ["A learned potential took the relaxation's first steps, and DFT finished it. No distortion of lower symmetry was looked for, except any that an order of spins or orbitals brings, so the crystal may be unstable against one.", "The values with spin–orbit coupling rest on a further run, with no atom moved and the spins started along c. All the others leave it out. In our tests on six compounds, our DFT code and VASP differed by 0.01 eV per atom on average in the coupling's effect on the formation energy.", "The hull is built from a list of measured and predicted phases of these elements, in the same method. Most of those were relaxed by a learned potential and then loosely by DFT, which in a few left the potential's cell as it was.", "In our tests the cohesive energies of 22 transition metals missed by 0.4 eV per atom on average, and a compound carries its elements' errors in proportion.", "The states at the Fermi level are averaged over about 0.1 eV.", "A label such as Pt1 counts that element's sites, in the structure's order.", "The formation energy is relative to ω-Ti (lower in r²SCAN than its usual form), fcc Pt and hcp Be.", "Our list of phases has no other structure of this formula, so none was compared.", "r²SCAN can give a metal moments that are too large, or that the real one lacks, and can choose the wrong order."], "caution": "Some of these results are doubtful; see the notes after them.", "values": {"formation_energy_eV_per_atom": -0.845, "energy_above_hull_meV_per_atom": 0, "cohesive_energy_eV_per_atom": 5.67, "band_gap_eV": 0.0, "states_at_fermi_level_per_eV_per_atom": 0.22, "unenhanced_sommerfeld_coefficient_mJ_per_K2_per_mol_of_atoms": 0.51, "density_g_per_cm3": 14.54, "volume_Å3_per_atom": 12.1, "magnetic_order": "antiferromagnetic", "kind_of_order_is_decided_in_this_method": true, "net_moment_μB_per_formula_unit": 0.0, "formation_energy_with_spin_orbit_eV_per_atom": -0.827, "band_gap_with_spin_orbit_eV": 0.0, "states_at_fermi_level_with_spin_orbit_per_eV_per_atom": 0.21, "dimensions_of_bonding": 3, "is_polar": false, "nearest_neighbours_Å": {"Pt–Be": 2.43, "Ti–Pt": 2.79}, "neighbours": {"Ti": "8 Pt at 2.79 Å and 4 Ti at 2.80 Å [cuboctahedron]", "Pt1": "8 Be at 2.45 Å and 6 Pt (4 at 2.80 and 2 at 2.85 Å)", "Pt2": "4 Be at 2.43 Å, 4 Ti at 2.79 Å and 5 Pt (4 at 2.80 and 1 at 2.89 Å)", "Pt3": "8 Be (4 at 2.43 and 4 at 2.48 Å) and 6 Pt (4 at 2.80, 1 at 2.85 and 1 at 2.89 Å)", "Be1": "8 Pt (4 at 2.43 and 4 at 2.48 Å) and 4 Be at 2.80 Å", "Be2": "8 Pt (4 at 2.43 and 4 at 2.45 Å) and 6 Be (4 at 2.80, 1 at 2.88 and 1 at 2.89 Å)"}, "shortest_distances_of_other_pairs_Å": {"Ti–Be": 3.36}, "lowest_mixture_of_other_formulas": [{"formula": "TiPt4Be3", "space_group": "P4/mmm", "share_of_atoms": 0.8, "formation_energy_eV_per_atom": -0.864, "structure_is_by_analogy": true}, {"formula": "PtBe", "space_group": "Pm-3m", "share_of_atoms": 0.2, "formation_energy_eV_per_atom": -0.765, "structure_is_by_analogy": true}], "energy_above_that_mixture_meV_per_atom": -1}, "structure": {"cell": {"a": 2.805, "c": 15.383}, "sites": [["Ti", "1a", 0, 0, 0], ["Pt", "1d", 0.5, 0.5, 0.5], ["Pt", "2h", 0.5, 0.5, 0.1273], ["Pt", "2h", 0.5, 0.5, 0.3149], ["Be", "2g", 0, 0, 0.2185], ["Be", "2g", 0, 0, 0.4065]], "relaxed_in": "r²SCAN", "before_relaxation": {"source": "a calculated one from the Alexandria database", "space_group": "P4/mmm", "cell": {"a": 2.826, "c": 15.42}, "sites": [["Ti", "1a", 0, 0, 0], ["Pt", "1d", 0.5, 0.5, 0.5], ["Pt", "2h", 0.5, 0.5, 0.1282], ["Pt", "2h", 0.5, 0.5, 0.3154], ["Be", "2g", 0, 0, 0.2191], ["Be", "2g", 0, 0, 0.407]]}}, "notes_on_the_results": {"notes": ["The relaxed crystal is itself among the listed phases, one from Alexandria.", "In its magnetic order, a distortion shifts atoms by up to 0.02 Å, which is averaged out in the structure that is given."]}, "run_times": {"relaxation_and_ground_state": ["The learned potential PET-MAD, first guess at the structure, which DFT may not use (10 atoms): 10 s on 4 vCPUs (Intel Xeon).", "Our DFT code, r²SCAN single point, 12 runs: from 5 s (10 atoms, 324 k-points, light settings) to 84 s (20 atoms, 512 k-points, spin-polarised) on 4 vCPUs, summing to 7.9 min.", "Our DFT code, r²SCAN single point, 7 runs (spin-polarised): from 11 s (20 atoms, 196 k-points, light settings) to 59 s (40 atoms, 256 k-points) on 16 vCPUs (AMD EPYC), summing to 3.8 min.", "Our DFT code, r²SCAN single point, 3 runs (40 atoms, spin-polarised): from 4 s (162 k-points, light settings) to 6 s (256 k-points) on one H100 GPU, summing to 15 s.", "Our DFT code, r²SCAN relaxation, 2 runs (10 atoms, 507 k-points, spin-polarised): 31 s (5 steps) and 44 s (4 steps) on 4 vCPUs (Intel Xeon).", "Our DFT code, r²SCAN relaxation, 3 runs (40 atoms, spin-polarised): from 59 s (84 k-points, 5 steps) to 88 s (256 k-points, 3 steps) on 16 vCPUs (AMD EPYC), summing to 3.6 min.", "Our DFT code, r²SCAN single point with band energies (40 atoms, 256 k-points, bands at 107 k-points, spin-polarised): 92 s on 16 vCPUs (AMD EPYC).", "Our DFT code, r²SCAN single point with density of states (40 atoms, 36 k-points, 288-point k-mesh for the density of states, spin-polarised): 64 s on 16 vCPUs (AMD EPYC).", "Our DFT code, r²SCAN+SOC single point with density of states (40 atoms, 36 k-points, 288-point k-mesh for the density of states): 2.8 min on 16 vCPUs (AMD EPYC).", "Together these used 4.0 vCPU-hours and 15 s of an H100."]}}